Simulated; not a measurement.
{"formula": "WS2", "space_group": "P6_3/mmc", "property": "phonon spectrum", "method": {"name": "harmonic phonons by finite displacements in r²SCAN+rVV10", "program": "The DFT code for the forces and phonopy 4.13 for the interpolation, with our own scripts for the force constants and sums", "known_error": "In our tests of r²SCAN on insulators without moments, the highest optical frequency at Γ, without any longitudinal shift, was typically 1.3% from the measured one (91 crystals) and the entropy at 298 K 1.2% (62), with nine in ten within about 6 and 4%, but one soft polar mode was 30% too low."}, "notes": ["The force constants are from frozen waves at 8 distinct wavevectors, on a superlattice that is at least 10 Å across.", "The LO–TO splitting is from Born charges and ε∞ found by perturbation theory with r²SCAN.", "The sums over the modes are given whether or not the crystal survives to each temperature, and leave out anharmonicity and thermal expansion.", "An instability between the calculated wavevectors could be missed, as could a weak one to a uniform strain.", "The Debye temperature is that of a Debye spectrum with the same mean frequency, and can lie far from the usual one, which rests on the sound waves.", "The dispersion's lines are in the reciprocal axes of the conventional cell, and run from Γ up to the wave that doubles the primitive cell. A point with * is interpolated, which is least sure for the lowest branches, and can make a real mode imaginary. At ζ = 0 the longitudinal modes have their shift for that direction.", "The values leave out spin–orbit coupling.", "The remaining notes are on the crystal's structure and ground state.", "The gap in r²SCAN+rVV10 is typically 20 to 30% too narrow, by our tests."], "caution": "Some of these results are doubtful; see the notes after them.", "structure": {"cell": {"a": 3.17, "c": 12.492}, "sites": [["W", "2c", "1/3", "2/3", 0.25], ["S", "4f", "1/3", "2/3", 0.6249]], "relaxed_in": "r²SCAN+rVV10", "starting_structure": "a measured one from the Crystallography Open Database"}, "values": {"has_imaginary_modes": false, "highest_frequency_cm-1": 442, "optical_frequencies_at_gamma_cm-1": [25, 25, 43, 296, 296, 298, 298, 356, 356, 356, 356, 421, 427, 438, 442], "frequencies_at_zone_boundary_cm-1": {"A": [18, 18, 18, 18, 31, 31, 297, 297, 297, 297, 356, 356, 356, 356, 423, 423, 441, 441], "M": [132, 134, 145, 150, 176, 178, 323, 326, 342, 344, 345, 353, 375, 376, 376, 377, 410, 410], "L": [133, 133, 147, 147, 177, 177, 325, 325, 343, 343, 349, 349, 375, 375, 377, 377, 410, 410]}, "dispersion_cm-1": {"(ζ, 0, 0)": {"ζ = 0": [0, 0, 0, 25, 25, 43, 296, 296, 298, 298, 356, 356, 356, 356, 421, 427, 438, 442], "ζ = 1/8*": [33, 47, 57, 62, 83, 85, 300, 303, 311, 312, 354, 355, 355, 356, 418, 424, 425, 430], "ζ = 1/4*": [83, 84, 101, 104, 142, 144, 310, 313, 339, 341, 349, 351, 358, 360, 396, 400, 414, 419], "ζ = 3/8*": [125, 126, 127, 131, 170, 172, 320, 323, 344, 346, 353, 361, 369, 371, 372, 373, 410, 414], "ζ = 1/2": [132, 134, 145, 150, 176, 178, 323, 326, 342, 344, 345, 353, 375, 376, 376, 377, 410, 410]}, "(ζ, ζ, 0)": {"ζ = 0": [0, 0, 0, 25, 25, 43, 296, 296, 298, 298, 356, 356, 356, 356, 421, 427, 438, 442], "ζ = 1/6": [96, 99, 119, 121, 150, 152, 318, 320, 344, 347, 350, 351, 359, 360, 385, 389, 411, 416], "ζ = 1/4*": [138, 143, 146, 148, 171, 173, 337, 341, 349, 353, 354, 355, 365, 365, 366, 366, 401, 404], "ζ = 1/3": [145, 145, 154, 154, 186, 187, 338, 338, 356, 356, 358, 358, 360, 363, 364, 367, 397, 397], "ζ = 1/2": [132, 134, 145, 150, 176, 178, 323, 326, 342, 344, 345, 353, 375, 376, 376, 377, 410, 410]}, "(0, 0, ζ)": {"ζ = 0": [0, 0, 0, 25, 25, 43, 296, 296, 298, 298, 356, 356, 356, 356, 421, 427, 438, 442], "ζ = 1/8*": [5, 5, 8, 24, 24, 43, 296, 296, 298, 298, 356, 356, 356, 356, 421, 426, 439, 442], "ζ = 1/4*": [9, 9, 17, 23, 23, 40, 296, 296, 298, 298, 356, 356, 356, 356, 422, 426, 439, 442], "ζ = 3/8*": [14, 14, 21, 21, 24, 36, 296, 296, 297, 297, 356, 356, 356, 356, 422, 424, 440, 441], "ζ = 1/2": [18, 18, 18, 18, 31, 31, 297, 297, 297, 297, 356, 356, 356, 356, 423, 423, 441, 441]}}, "density_of_states": {"bin_width_cm-1": 25, "percent_of_modes": [0, 1, 2, 3, 5, 13, 6, 3, 0, 0, 0, 1, 7, 15, 28, 4, 12, 1]}, "mean_frequency_cm-1": 285, "mean_frequency_by_element_cm-1": {"W": 177, "S": 339}, "debye_temperature_of_the_mean_frequency_K": 546, "widest_gap_cm-1": 109, "branch_groups": [{"branches": 6, "range_cm-1": [0, 187], "kinetic_energy_percent": {"W": 81, "S": 19}}, {"branches": 12, "range_cm-1": [296, 442], "kinetic_energy_percent": {"S": 90}}], "zero_point_energy_meV_per_atom": 53.0, "vibrational_free_energy_meV_per_atom": {"50 K": 53, "100 K": 51, "200 K": 41, "298 K": 22, "600 K": -75, "1000 K": -261}, "vibrational_entropy_J_per_K_mol_atoms": {"50 K": 1.5, "100 K": 5.4, "200 K": 14.5, "298 K": 22.3, "600 K": 38.1, "1000 K": 50.5}, "isochoric_heat_capacity_J_per_K_mol_atoms": {"50 K": 3.2, "100 K": 8.8, "200 K": 17.4, "298 K": 21.0, "600 K": 23.9, "1000 K": 24.5}, "isochoric_specific_heat_at_298_K_J_per_g_K": 0.254, "mean_on_site_force_constant_N_per_m": {"W": 448, "S": 228}, "rms_displacement_along_one_axis_at_298_K_Å": {"W": 0.061, "S": 0.072}, "rms_displacement_along_one_axis_at_0_K_Å": {"W": 0.027, "S": 0.043}, "rms_displacement_by_axis_at_298_K_Å": {"W": {"c": 0.074, "perpendicular to c": 0.054}, "S": {"c": 0.078, "perpendicular to c": 0.068}}}, "measured": ["The measured heat capacity is 21.28 J/(K·mol of atoms), at 298 K (assessed by Robie and Hemingway, U.S. Geological Survey Bulletin 2131, 1995).", "The measured standard entropy is 22.6 J/(K·mol of atoms), at 298 K (assessed by Robie and Hemingway, U.S. Geological Survey Bulletin 2131, 1995).", "The measured highest infrared-active phonon that isn't an LO mode is 438 cm⁻¹, at 300 K, by infrared reflectance, on a pressed pellet (Luttrell et al., arXiv:cond-mat/0601107, 2006).", "A measured heat capacity is at constant pressure, and so tends to lie above one at constant volume. It also includes any share of the spins and of the conduction electrons.", "A measured entropy includes any share of the spins and of the conduction electrons, and what expansion adds, which a value at a fixed volume leaves out.", "A measured frequency includes anharmonicity, which a harmonic one leaves out, and a mode that the measurement doesn't see can lie higher.", "Measured on WS2 (2M (monoclinic, 1T' layers), C2/m): Debye temperature 213.4 K (powder, calorimetric, heat capacity).", "Measured on WS2 (2M (monoclinic, 1T' layers), C2/m): Debye temperature 206.7 K (powder, calorimetric, heat capacity).", "Measured: heat capacity 63.5 J/(mol K) (C7, 298.15 K).", "Measured: heat capacity 63.84 J/(mol K) (298.15 K, evaluated compilation).", "Measured: heat capacity 63.5 J/(mol K) (298 K).", "Measured: highest zone-centre phonon 438.3 cm⁻¹ (powder, 300 K, infrared reflectance).", "Measured: standard entropy 67.8 J/(mol K) (298.15 K, evaluated compilation).", "Measured: standard entropy 64.9 J/(mol K) (hexagonal, 298 K).", "Measured: standard entropy 71.1 J/(mol K) (single crystal)."], "ground_state": {"method": "r²SCAN+rVV10", "program": "dft", "energy_above_hull_meV_per_atom": 0, "magnetic_order": "none"}, "notes_on_the_results": {"notes": ["The optical frequencies at Γ are without the shift of the longitudinal modes, which takes none above the highest.", "The zone's boundary is listed only where a wave doubles the cell. The softest mode there has 74% of its kinetic energy on W and 26% on S, and moves the atoms mostly perpendicular to c.", "The displacements are rough, since they rest on long waves that slide layers, chains or molecules past one another."]}, "run_times": {"this_property": ["r²SCAN+rVV10 single point (6 atoms, 432 k-points): 13 s on 4 vCPUs (AMD EPYC).", "r²SCAN+rVV10 single point, 21 runs: from 18 s (6 atoms, 432 k-points) to 2.8 min (36 atoms, 72 k-points) on 16 vCPUs, summing to 22 min.", "r²SCAN DFPT permittivity and Born charges with their ground state (6 atoms, 243 k-points, 400-point k-mesh for the field's response in a reduced basis): 63 s on 4 vCPUs (AMD EPYC).", "phonopy, phonon spectrum and thermal properties from given force constants (6 atoms): 2 s on 4 vCPUs (AMD EPYC).", "phonopy, phonon density of states from given force constants (6 atoms): 2 s on 4 vCPUs (AMD EPYC).", "phonopy, phonon dispersion from given force constants (6 atoms): 2 s on 4 vCPUs (AMD EPYC).", "Together these used 6.0 vCPU-hours."]}}